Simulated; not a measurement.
{"formula": "MgCr2SnSe6", "space_group": "R3", "property": "piezoelectric response", "method": {"name": "r²SCAN, from the Berry phases and stresses of strained cells, the Born charges and the vibrations at Γ, at 0 K, with those charges from Berry phases, and with the electronic permittivity in HSE06, in its magnetic order", "program": "dft", "known_error": "In our tests of r²SCAN on three crystals like wurtzite, d₃₃ was 2 to 20% from the measured one, and a soft crystal's coefficients, or those whose electrons' and atoms' parts largely cancel, can be much further off; none of those tests was on a magnet."}, "notes": ["Perturbation theory here doesn't take r²SCAN with spin, so the electronic permittivity, on which k² and g rest in part, is HSE06's. In our tests HSE06's electronic permittivity was 5% below the measured one in MnO, and 7 to 25% below PBEsol+U's in four oxides.", "The coefficients are the independent ones of one domain, in Voigt's notation, with x along a and y in the plane of a and b. e is for a held strain, and d for a free crystal. Both change sign in the inverted crystal.", "The values leave out spin–orbit coupling.", "The remaining notes are on the crystal's structure and ground state.", "With spin–orbit coupling a gap in r²SCAN is usually too narrow, so it needn't be nearer the real one than the gap without.", "r²SCAN can choose the wrong magnetic order, or give one to a crystal that really has none."], "caution": "Some of these results are doubtful; see the notes after them.", "structure": {"cell": {"a": 6.59, "c": 17.684}, "sites": [["Mg", "3a", 0, 0, 0], ["Cr", "3a", 0, 0, 0.2018], ["Cr", "3a", 0, 0, 0.7013], ["Sn", "3a", 0, 0, 0.5048], ["Se", "9b", 0.0403, 0.3481, 0.2746], ["Se", "9b", 0.0426, 0.6879, 0.7731]], "relaxed_in": "r²SCAN", "starting_structure": "a calculated one from the Alexandria database"}, "values": {"largest_longitudinal_e_C_per_m2": 0.34, "largest_longitudinal_d_pC_per_N": 4.3, "largest_shear_d_pC_per_N": 5.8, "size_of_hydrostatic_d_pC_per_N": 1.6, "largest_longitudinal_g_mV_m_per_N": 25.3, "largest_thickness_coupling_k2_percent": 0.6, "largest_shear_thickness_coupling_k2_percent": 0.8, "largest_clamped_film_e31f_C_per_m2": 0.27, "largest_harvesting_figure_GPa": 0.5, "e_C_per_m2": {"e11": 0.06, "e14": 0.06, "e15": -0.06, "e22": -0.16, "e31": -0.02, "e33": 0.34}, "d_pC_per_N": {"d11": 0.9, "d14": 1.5, "d15": -0.9, "d22": -2.1, "d31": -1.3, "d33": 4.3}, "elastic_constants_GPa": {"C11": 124, "C12": 49.1, "C13": 48.1, "C33": 109, "C44": 42.3, "C14": -5.7, "C15": -1.0}}, "ground_state": {"method": "r²SCAN", "program": "dft", "energy_above_hull_meV_per_atom": 82, "magnetic_order": "ferromagnetic"}, "notes_on_the_results": {"notes": ["Those differ slightly, which adds to the error of any difference between the runs, and can by itself fail a check.", "The longitudinal e is largest in size along c, at +0.34 C/m². Of that, +0.05 comes from the electrons with the atoms held, and +0.29 from the atoms' shifts, to which the vibration at 220 cm⁻¹ (37% Mg, 36% Se and 21% Cr, by kinetic energy) gives +0.20.", "A plate's most nearly longitudinal thickness vibration has a coupling k² of up to 0.6%, with the plate's normal along c. Along it, the static permittivity with the cell held is 18.9, and the stiffness against stretching is 109 GPa. A shear thickness vibration's k² is up to 0.8%, with the normal along (x, y, z) = (0.03, 0.61, 0.79). Its motion is along (x, y, z) = (0.23, 0.71, −0.67), with an e of 0.21 C/m² in size and a stiffness at zero field of 35.3 GPa. The static permittivity along that normal is 17.9.", "In a film that its substrate holds in the plane, the transverse coefficient e₃₁,f, which is the charge on its faces for a stretch in the plane, is up to 0.27 C/m² in size, with the film's normal along (x, y, z) = (0.21, 0.90, 0.38). With that normal, e₃₁,f is +0.27 C/m² for a stretch along (x, y, z) = (0.78, 0.07, −0.62), against +0.12 for one across that. Of the +0.27, +0.01 comes from the electrons with the atoms held, and +0.26 from the atoms' shifts, to which the vibration at 100 cm⁻¹ (73% Se and 19% Sn, by kinetic energy) gives +0.23. The harvesting figure e₃₁,f²/ε is up to 0.50 GPa, with the normal along (x, y, z) = (0.20, 0.92, 0.35), where the film's relative permittivity is 16.5.", "In size, the largest longitudinal d is 4.3 pC/N, along c. The largest voltage coefficient g of a plate with electrodes on its faces, which is d over the free crystal's permittivity, both along its normal, is 25.3 mV m/N, along c. The largest shear coefficient of any cut is 5.8 pC/N in size, with the field along (x, y, z) = (0.00, 0.63, 0.77), and the shear in a plane that contains the field. The hydrostatic coefficient, which is the polarisation that an equal pressure on all sides gives, is 1.6 pC/N in size. For a field along the polar axis, in whichever sense gives the larger result, the least of the three principal strain coefficients is −1.3 pC/N.", "For comparison, the crystal was relaxed again and calculated wholly in PBEsol, with a U of 2.8 eV on Cr. Its volume there is 0.8% smaller. Its gap on the k-mesh is then 0.14 eV. That gives a largest longitudinal e of 0.38 C/m² and d of 5.6 pC/N. That relaxation, and any run in PBEsol with phonons or Berry phases, count in this record's times, but not in its values.", "The remaining notes are on the crystal's structure and ground state.", "Without a U, the gap in r²SCAN of a compound with moments on an open d shell can be several times too narrow."]}, "run_times": {"this_property": ["r²SCAN finite-difference Γ-point phonons with their ground state (10 atoms, 6×6×6 k-mesh, spin-polarised): 8.1 min on 16 vCPUs (Intel Xeon).", "r²SCAN single point with Berry-phase polarisation, 26 runs (10 atoms, spin-polarised): from 30 s (6×6×6 k-mesh) to 2.0 min (7×7×7 k-mesh) on 16 vCPUs (Intel Xeon), summing to 25 min.", "HSE06 single point (10 atoms, 50 k-points, spin-polarised): 74 s on 16 vCPUs (Intel Xeon).", "HSE06 DFPT permittivity and Born charges with their ground state (10 atoms, 50 k-points, further k-points of its own for the field's response, spin-polarised): 29 min on 32 vCPUs (Intel Xeon).", "PBEsol+U single point, 13 runs (10 atoms, spin-polarised): from 8 s (3×3×3 k-mesh, light settings) to 46 s (50 k-points) on 4 vCPUs (Intel Xeon), summing to 5.2 min.", "PBEsol+U search for the lowest filling of the orbitals, 2 runs (10 atoms, 16 k-points, spin-polarised, light settings): 7 to 18 s each on 4 vCPUs (Intel Xeon).", "PBEsol+U relaxation (10 atoms, 98 k-points, spin-polarised, 5 steps): 17 s on 16 vCPUs (Intel Xeon).", "PBEsol+U single point with band energies (10 atoms, 6×6×6 k-mesh, bands at 92 k-points, spin-polarised): 10 s on 16 vCPUs (AMD EPYC).", "PBEsol+U single point with band energies (10 atoms, 6×6×6 k-mesh, bands at 11 k-points, spin-polarised): 48 s on 4 vCPUs (Intel Xeon).", "PBEsol+U DFPT Γ-point phonons, permittivity and Born charges with their ground state (10 atoms, 6×6×6 k-mesh, further k-points of its own for the field's response, spin-polarised): 4.8 min on 16 vCPUs (Intel Xeon).", "PBEsol+U single point with Berry-phase polarisation, 4 runs (10 atoms, 7×7×7 k-mesh, spin-polarised): 21 to 91 s each on 16 vCPUs (Intel Xeon), summing to 3.5 min.", "PBEsol+U single point with Berry-phase polarisation (10 atoms, 7×7×7 k-mesh, spin-polarised): 5.3 min on 16 vCPUs (Intel Xeon).", "Together these used 29 vCPU-hours."]}}